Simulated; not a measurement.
{"formula": "CaGaAl", "space_group": "P6_3mc", "property": "plasma frequency and Fermi velocity", "method": {"name": "r²SCAN", "program": "The DFT code and BoltzTraP2 26.3.1", "known_error": "In our tests on 28 metals, its plasma frequencies missed the measured ones by 13% in the median and were mostly too high, most of all in the magnets Fe and FeSn, at 1.7 and 2.6 times the measured."}, "notes": ["BoltzTraP2 interpolated the bands from 308 irreducible k-points. The sums over the Fermi surface are at 300 K, without spin–orbit coupling. The plasma frequency is Drude's, unscreened. All electrons are taken to have one mean free path λ, which isn't calculated. Correlations that make electrons heavier are left out."], "values": {"plasma_frequency_eV": 2.11, "rms_fermi_velocity_1e5_m_per_s": 5.93, "resistivity_times_mean_free_path_1e-16_ohm_m2": 68.1, "lowest_plasma_frequency_eV": 1.57, "highest_plasma_frequency_eV": 2.34, "resistivity_times_mean_free_path_along_best_axis_1e-16_ohm_m2": 57.2, "resistivity_times_mean_free_path_along_worst_axis_1e-16_ohm_m2": 110}, "structure": {"cell": {"a": 4.511, "c": 7.368}, "sites": [["Ca", "2a", 0, 0, 0], ["Ga", "2b", "1/3", "2/3", 0.1987], ["Al", "2b", "1/3", "2/3", 0.7846]], "relaxed_in": "r²SCAN", "starting_structure": "a calculated one from the Alexandria database"}, "ground_state": {"method": "r²SCAN", "program": "dft", "energy_above_hull_meV_per_atom": 3, "magnetic_order": "none"}, "notes_on_the_results": {"notes": ["The plasma frequency is 2.34 eV in the ab plane and 1.57 along c, with a root mean square of 2.11. On their own k-mesh, these sums have 0.11 states per eV and atom at the Fermi level.", "The resistivity times λ is 57.2 × 10⁻¹⁶ Ω m² in the ab plane and 110 along c, with a harmonic mean of 68.1."]}, "run_times": {"this_property": ["r²SCAN single point with band energies, 2 runs (6 atoms, 486 k-points): 15 s (bands at 56 k-points) and 17 s (bands at 135 k-points) on 4 vCPUs (Intel Xeon).", "r²SCAN single point with band energies, 3 runs (6 atoms, 486 k-points): from 7 s to 13 s (both of those: bands at 320 k-points) on 16 vCPUs (Intel Xeon), summing to 29 s.", "BoltzTraP2, band interpolation and Boltzmann transport, 3 runs (6 atoms): from 6 s (4 bands, 56 irreducible k-points) to 7 s (5 bands, 308 irreducible k-points) on 4 vCPUs (Intel Xeon), summing to 19 s.", "Together these used 11 vCPU-minutes."]}}